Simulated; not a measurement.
{"step": "Al(C2H5)3* → Al(C2H5)2* + C2H5*", "covered_by": "N(CH3)2*, 4 in the cell, or 2.9 a nm²", "face": "Al₃Ti(110)", "about": "Part of a network of reactions for the thermal atomic layer deposition of Al3Ti on itself. The slab was cut from the crystal at rev-vdW-DF2's lattice (a = 3.833, c = 8.610 Å), and is 8.1 Å thick, with its lowest 57% of atoms held and Al outermost. In rev-vdW-DF2 it had the lowest surface energy of 23 endings of 9 low-index faces that aren't polar, each in its smallest cell, at chemical potentials midway between those of the film's equilibria with its two neighbouring solids. In rev-vdW-DF2's tests of this slab with Cl, CO and an adatom, a finer k-mesh than the energies' moved an energy of adsorption by up to 0.03 eV (1.9%), a wider cell (where the site was the same) by 0.007 eV (0.5%), and more held layers by 0.07 eV (4.5%), where the percentages are of those energies' mean size.", "method": "Plane-wave PAW DFT in our DFT code. rev-vdW-DF2 made the structures and vibrations, from starts that learned potentials proposed, and r²SCAN+rVV10, optB88-vdW and RPBE are single points on those structures. optB88-vdW is close kin to rev-vdW-DF2, so their agreement shows little. RPBE has no dispersion, so it binds large fragments too weakly, to the slab and to each other. A star marks what is adsorbed. Energies are electronic, with no zero-point energy unless they say so. PET-MAD ran with D3 dispersion. The slab is Al66Ti18, with its lowest 48 atoms held, in a cell of 1.40 nm² by 27.5 Å, with a dipole correction. Its k-mesh is 2×2 shifted for structures and 3×3 shifted for energies, which are extrapolated from a Gaussian smearing of 0.2 eV. Each energy had a search for lower electronic states. rev-vdW-DF2's also tested for a magnet, and the other methods have spin only where it found one. In a bond or a structure the slab's atoms are marked (s) and the layer's (l), and z is from the slab's highest atom under the layer alone. Atoms count as bonded within 1.22 times the sum of their covalent radii plus 0.1 Å, and hollows of different stacking aren't told apart. Wavenumbers are with the slab held still, so by the reduced mass the stretch of a bond to one of its atoms is too low, by up to about half where that atom is much the lighter. The layer is held still too, so the stretch of a heavy atom's bond to one of its light atoms can be several times too low. The layer's copies are spectators, and whatever the equation names is added to them. Every structure has that same count, which stay whole on the slab but are arranged anew, and its energy is taken against the layer alone, as its own search arranged it, which needn't be the lowest way. What is added can squeeze the spectators into the rest of a small cell, which can cost more than on a wide face at this coverage. Only a metal atom that is added, bare or in a complex, may bond to spectators, and not if one of its ligands is their like. Any other bond to one counts as another species, and so as another step. Whether such a layer would form, or last at a process's temperature, isn't tested here. Each reactant and product is at its lowest found, in a cell of its own with the whole layer. But Al(C2H5)3* was sought by landing the free molecule, so a lower form may lie behind a barrier. A path may pass through such a form, and the values still count from the given one.", "the_layer_alone_in_rev-vdW-DF2": {"copies_by_their_bonds": {"N to 2 Al": 4}}, "search": "The learned potential PET-MAD began 18 scans and 40 guesses with the bonds half made, tried tops in 80 further arrangements of the spectators, and refined the lowest. DFT tried 3 of its lowest paths, and a lower one may exist. Moves between sites, of the spectators too, are taken to be faster than the step.", "known_errors": ["Against 15 barriers of small molecules on Ru, Rh, Ir and NiAl, derived from measurements (three are those of functionals that match molecular beams, one of them RPBE), the mean absolute error was 0.41 eV (46% of the mean size) in rev-vdW-DF2, 0.50 (55%) in r²SCAN+rVV10, 0.35 (39%) in optB88-vdW and 0.16 (18%) in RPBE. On average rev-vdW-DF2 put the 7 from the gas 0.56 eV (77%) too low, the 5 splittings on the surface 0.29 eV (31%) too low and the 3 recombinations 0.28 eV (22%) too high. In rev-vdW-DF2, 29 differences between them of over 0.2 eV (0.87 on average) were 58% off, and 86% had the right sign. So rev-vdW-DF2 missed our pass mark (0.2 eV and 25%, with differences under 50% off and 85% right in sign). RPBE met it. Trends between faces are barely tested. No measured case had a halogen, a precursor or a large ligand, or was on Mo or a silicide.", "In all 26 whole reactions that were checked against tabulated enthalpies (of metal halides, carbonyls and RuO₄), all four methods put the way from the gaseous precursor to the film too far uphill, by a mean 1.6 to 1.9 eV a molecule (47% to 57% of the mean size). Their spread doesn't show this error, and how it's shared among the steps is unknown.", "That check is of clean faces. Among spectators only two values were checked, water's binding among O on Ru and CO's barrier to burning among O on Rh (with 0.44 of a layer, against the measured 0.5), and the mean absolute error was 0.18 eV (20% of the mean size) in rev-vdW-DF2, 0.33 (37%) in r²SCAN+rVV10, 0.18 (21%) in optB88-vdW and 0.27 (30%) in RPBE. These are too few for a pass.", "A lower arrangement may exist. A fragment that is no step's reactant has seldom had such a start.", "Of 161 random states and tops on covered faces, a search twice as long from another seed found one lower by over 0.1 eV for 29 (18%), by 1.12 eV at most, and only a higher one for 25. It found one for 1 of the 2 that had none.", "In 14 random cases with no spin in the narrower cells, VASP's r²SCAN+rVV10 gave the saddles' heights over their two ends within 0.008 eV of this program's on average (1.0% of their mean size), and 0.04 eV at worst."], "outcome": "The top is a saddle that was converged on DFT's forces, with a negative curvature along its mode. DFT relaxations from its two sides gave the structures before and after it. Those could stop at 0.05 eV/Å, so either may be a shelf and no true minimum.", "top_above_the_reactants_eV": {"covered": {"rev-vdW-DF2": 0.37, "r²SCAN+rVV10": 0.28, "optB88-vdW": 0.48, "RPBE": 0.73, "range": "0.45 eV, 97% of their mean size (0.20 eV without RPBE)"}}, "top_above_the_free_molecule_eV": {"covered": {"rev-vdW-DF2": -0.39, "r²SCAN+rVV10": -0.56, "optB88-vdW": -0.47, "RPBE": 1.7, "range": "2.26 eV, 290% of their mean size (0.17 eV without RPBE)", "signs": "differ, but only by RPBE's"}}, "rates": {"about": "By transition-state theory, at kT/h over the highest in free energy of the top and the two sides, with no tunnelling, diffusion or count of equivalent paths. Where two fragments meet, a constant is per site, and is to be multiplied by both coverages. The adsorbate's atoms vibrate harmonically on a rigid slab, with imaginary modes and those under 50 cm⁻¹ raised to that, which understates the entropy of what is loosely bound. They leave out the layer's own vibrations and the entropy of its arrangements. The products apart have no energy here, so no rise to them is counted.", "°C": [200, 300, 400], "forward": {"rev-vdW-DF2_zero_point_change_to_the_top_eV": 0.01, "rev-vdW-DF2_prefactor_over_the_top_at_300_°C_per_s": "1.1e+11", "log10_rate_constant_per_s": {"rev-vdW-DF2": [7.1, 7.8, 8.2], "r²SCAN+rVV10": [8.0, 8.6, 8.9], "optB88-vdW": [5.9, 6.8, 7.4], "RPBE": [3.2, 4.6, 5.5], "range": [4.8, 4.0, 3.4], "range_without_RPBE": [2.1, 1.8, 1.5]}}, "from_the_gas": {"about": "Of an ideal gas that is trapped at every collision, and then either leaves or takes this step, on 15 sites a nm². It assumes a free way to where the path begins, which may be a ready hole in the layer, so the real chance may be orders of magnitude lower.", "collisions_per_site_and_s_at_10_Pa": [7600.0, 6900.0, 6300.0], "log10_chance_per_collision_if_the_way_in_is_free": {"rev-vdW-DF2": [-4.2, -4.8, -5.1], "r²SCAN+rVV10": [-2.4, -3.2, -3.8], "optB88-vdW": [-3.3, -4.0, -4.5], "RPBE": [-26.5, -23.1, -20.8], "range": [24.1, 19.9, 17.0], "range_without_RPBE": [1.8, 1.6, 1.3]}}}, "in_rev-vdW-DF2": {"apart": {"Al(C2H5)3*": "Al to 1 Al"}, "along_the_path": {"before": {"eV_against_the_top_on_the_structures_mesh": -0.31, "parting_Al1–C16_Å": 2.02, "bonded": "Al to 1 Al"}, "top": {"eV_against_the_top_on_the_structures_mesh": 0.0, "parting_Al1–C16_Å": 2.22, "bonded": "Al to 2 Al and 1 Ti; C to 1 Al"}, "after": {"eV_against_the_top_on_the_structures_mesh": -0.1, "parting_Al1–C16_Å": 3.19, "bonded": "Al to 2 Al and 1 Ti; C to 1 Al"}}, "at_the_top": {"bonds_to_the_slab_Å": {"Al1–Al(s)": [2.78, 2.83], "Al1–Ti(s)": [3.14], "C16–Al(s)": [2.35]}, "own_bonds_Å": {"Al1–C2": 2.04, "C2–C5": 1.54, "Al1–C9": 2.04, "C9–C12": 1.54, "Al1–C16": 2.22, "C16–C19": 1.53}, "bader_charge_e": -0.62, "bader_charges_e": {"Al1": 1.71, "C2": -0.62, "C5": 0.03, "C9": -0.61, "C12": 0.03, "C16": -0.77, "C19": 0.03}, "work_function_eV": {"the_layer_alone": 3.23, "with_it": 3.36}, "wavenumbers_cm-1": "52i 70 81 90 106 115 138 146 177 182 190 211 230 250 259 283 288 338 367 447 496 524 580 632 871 900 920 931 935 948 963 971 981 1145 1147 1151 1198 1210 1223 1350 1357 1361 1377 1382 1390 1434 1441 1444 1449 1454 1461 2848 2853 2891 2904 2907 2907 2916 2931 2940 2946 2958 2966 2998 3027 3052", "to_the_nearest_spectators_Å": ["H15–H(l) 1.98", "H3–H(l) 2.02", "H4–H(l) 2.14"], "structure_Å": "Al1 0.00 0.00 1.77; C2 1.68 -0.90 2.51; H3 2.49 -0.33 2.03; H4 1.84 -1.95 2.21; C5 1.85 -0.81 4.04; H6 0.94 -1.08 4.60; H7 2.12 0.21 4.35; H8 2.65 -1.47 4.42; C9 -0.05 1.70 2.90; H10 0.99 2.07 2.76; H11 -0.66 2.47 2.39; C12 -0.38 1.72 4.41; H13 0.39 1.21 5.01; H14 -0.46 2.76 4.80; H15 -1.34 1.23 4.65; C16 -1.48 -1.48 2.51; H17 -2.58 -1.58 2.39; H18 -1.43 -0.73 3.33; C19 -0.89 -2.80 3.03; H20 -1.47 -3.21 3.87; H21 -0.85 -3.57 2.24; H22 0.14 -2.66 3.38; Ti(s) -0.28 0.47 -1.32; Al(s) -1.63 -1.59 0.17; Al(s) 1.09 -1.70 -0.20; H(l) -2.43 1.34 3.00; H(l) 4.25 -0.54 3.00; H(l) 2.24 -3.99 1.71"}}, "notes": ["On the clean face's lowest proposed path DFT found no saddle, as it only falls towards the products, so there is no top to compare.", "In RPBE the reactant lies above the free molecule at this structure, so barriers and rates from that state mean little there."], "doubts": ["The barrier to getting through the layer from the gas has no estimate here, and may be what limits this step.", "Some of these results are doubtful; see the notes after them."], "notes_on_the_results": {"doubts": ["On PET-MAD 8 of 56 starts of Al(C2H5)3* broke up, so it may split where it reaches the slab, as most of those starts put it in a ready hole in the layer. Its state is only the lowest that stayed whole."]}, "run_times": ["a search for a fragment's layers with the learned potential PET-MAD (174 atoms): 5,195 s on 16 vCPUs (AMD EPYC).", "anneals by molecular dynamics, and relaxations with a learned potential, and not DFT (120 atoms): 124 s on one shared H100.", "relaxations with a learned potential, and not DFT (120 atoms): 2 s on one shared H100.", "rev-vdW-DF2 relaxation of a slab in our DFT code, 5 runs (120 atoms): 70 to 174 s each on 16 vCPUs (AMD EPYC).", "rev-vdW-DF2 single point on a slab in our DFT code, with a search for lower electronic states, 4 runs (120 to 142 atoms): 46 to 391 s each on 16 vCPUs (AMD EPYC).", "a search for a fragment's poses with the learned potential PET-MAD (106 atoms): 2,169 s on 16 vCPUs (AMD EPYC).", "a search for a step's saddles with the learned potential PET-MAD, 2 runs (106 to 142 atoms): 1,529 to 2,910 s each on 16 vCPUs (AMD EPYC).", "a search for a fragment's poses among spectators with the learned potential PET-MAD (142 atoms): 1,598 s on 16 vCPUs (AMD EPYC).", "rev-vdW-DF2 search for a saddle and its ends in our DFT code, with the learned potential PET-MAD choosing the steps (142 atoms): 1,300 s on 16 vCPUs (Intel Xeon).", "r²SCAN+rVV10 single point on a slab in our DFT code, with a search for lower electronic states, 2 runs (120 to 142 atoms): 147 to 257 s each on 16 vCPUs (AMD EPYC, Intel Xeon).", "optB88-vdW single point on a slab in our DFT code, with a search for lower electronic states, 2 runs (120 to 142 atoms): 51 to 171 s each on 16 vCPUs (AMD EPYC, Intel Xeon).", "RPBE single point on a slab in our DFT code, with a search for lower electronic states, 2 runs (120 to 142 atoms): 45 to 48 s each on 16 vCPUs (AMD EPYC, Intel Xeon).", "rev-vdW-DF2 force constants of an adsorbate by finite differences in our DFT code, 4 runs (142 atoms): 517 to 824 s each on 16 vCPUs (AMD EPYC, Intel Xeon)."]}